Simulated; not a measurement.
{"material": "LaSi on AlSb(110)", "family": "semiconductors under one contact", "design": {"semiconductor": "AlSb", "face": "(110)", "contact": "LaSi"}, "name": "LaSi on AlSb(110)", "semiconductor": "AlSb", "semiconductor_face": "(110)", "contact": "LaSi", "contact_structure": "FeB type", "contact_space_group": "Pnma", "spin": "none, so any magnetic order is left out", "terminating_element": null, "segregated_element": null, "method": "Periodic cells of alternating semiconductor and contact, each with two interfaces and its own orientation of the contact, which takes the strain. The learned potential PET-MAD chose each cell's endings and arrangement. Our DFT code then relaxed all but the semiconductor's middle in r²SCAN (PAW, 480 eV). A barrier joins r²SCAN's Fermi level to the bulk's HSE06 band edges through the electrostatic potential in that middle, with spin–orbit coupling in the valence edge. It and the interface energy are means of the cell's two interfaces. The interface energy is against the bulk semiconductor and the strained contact, whose strain energy is the learned potential's, at the chemical potentials given, which are in the middle of any range that is left free, and against the pure element for any added atoms. That with no reservoir has each cell at the potentials that favour it least, of those that the two crystals allow. A relaxation has settled once its forces are under 0.12 eV/Å and the next step promises under 0.03 eV, or once they are under 0.35 eV/Å and two steps have gained under 0.03 eV.", "check_against_measurements": {"summary": "The calculated electron barriers were compared with 84 published values, for cleanly laid metals and a few silicides on 16 semiconductors, and their difference between two semiconductors under one contact was 0.42 eV off (root mean square), or 0.38 eV without two partly finished cases. Diamond, SiC, GaN and ZnO were then set aside, as their barriers had been 0.6 to 1.2 eV off in separate checks of changing the contact, and on the other eleven it was 0.30 eV off, against 0.58 eV for predicting none, with barriers that were 0.16 eV too low on average, and nearly 0.4 eV on ZnS, ZnTe and CdTe. The difference between two contacts on one III–V crystal was worse than predicting none, and so was that between two nitrides or other such compounds on Si or Ge. On Ge, counting a later comparison, six of the seven contacts that were calculated under 0.35 eV measure 0.49 to 0.60. The ordered alloys, InAs, GaSb, AlSb, AlP, BP, BAs, BeTe, CdSe, the polar faces of CdS, compound contacts on any of these but Si and Ge, hole barriers, interface energies and the effect of changing the face are unchecked.", "properties": {"electron barrier": {"bar": "missed, with an error in a change of 0.42 eV, against a bar of 0.40 and 1.50 for predicting no change, once two partly finished cases are counted", "least_change_taken_as_resolved": "0.45 eV"}}, "failed": {"a barrier's change between two contacts on one III–V crystal": "an error in a change of 0.22 eV, against a bar of 0.40 and 0.17 for predicting no change", "a barrier's change between two nitrides or other such compounds on Si or Ge": "an error in a change of 0.36 eV, against a bar of 0.40 and 0.26 for predicting no change"}}, "notes": ["every interface is clean and at 0 K; the search lets the outer 3 to 4 Å of each crystal mix, which for a reactive metal can take up most or all of the contact, as that may be only 11 Å thick", "the search is short and can miss the lowest arrangement, and the barriers have no image lowering or band bending", "the k-mesh is shifted to leave out the zone's centre, so states at a band's very edge aren't sampled; a negative barrier means that the Fermi level lies in the band, and its size is rough", "VASP supplied the band edges' small steps from the k-mesh to the true extrema, and the spin–orbit shift"], "caution": "Some of these results are doubtful; see the notes after them.", "electron_barrier_eV": 0.67, "hole_barrier_eV": 0.9, "hse06_band_gap_eV": 1.57, "interface_energy_J_per_m2": -0.13, "interface_energy_with_no_reservoir_J_per_m2": 0.36, "values_are": "means over the cells", "cells_without_a_result": 0, "barrier_standard_error_eV": 0.18, "barrier_standard_error_is": "from the difference between a cell's two interfaces", "chemical_potentials_against_the_elements_eV": {"Al": -0.27, "Sb": -0.27, "La": -0.8, "Si": -0.8}, "cells": [{"contact_face": "(010)", "contact_strains_percent": [2.9, 1.8], "area_angstrom2": 54.0, "formula": "Al23La17Sb26Si13", "electron_barrier_eV": 0.65, "hole_barrier_eV": 0.92, "interface_energy_J_per_m2": -0.32, "rough_electron_barriers_at_the_semiconductors_upper_and_lower_faces_from_the_field_in_its_middle_eV": [0.3, 1.0], "k_mesh": [4, 4, 1], "largest_force_eV_per_angstrom": 0.065, "relaxation_settled": true, "thickest_mixed_layer_angstrom": 2.9, "contact_atoms": 30, "contact_atoms_over_3.6_angstrom_from_the_semiconductors": 17, "structure_from_the_learned_potential": {"lattice_angstrom": [[0.0, 6.18, 0.0], [-8.74, 0.0, 0.0], [-4.35, -3.003, 42.135]], "species": ["Si", "Si", "La", "La", "Sb", "La", "La", "Sb", "Sb", "Al", "Sb", "Al", "Sb", "Al", "Sb", "Al", "Al", "Sb", "Al", "Sb", "Al", "Al", "Sb", "Sb", "Al", "Al", "Sb", "Sb", "Al", "Al", "Sb", "Sb", "Al", "Al", "Sb", "Sb", "Al", "Al", "Sb", "Sb", "Al", "Al", "Sb", "Sb", "Al", "Al", "Sb", "Sb", "Al", "Sb", "Al", "Sb", "La", "Sb", "Sb", "La", "La", "Si", "Al", "La", "Si", "Si", "La", "Si", "La", "Si", "La", "Si", "Si", "La", "La", "Si", "La", "Si", "La", "Si", "Si", "La", "La"], "cartesian_positions_angstrom": [[-7.226, 2.844, -16.864], [-2.912, 1.495, -16.834], [-6.13, 6.034, -16.752], [-1.66, 4.454, -16.73], [-3.675, 5.876, -14.66], [-0.447, 1.524, -14.644], [-4.865, 2.867, -14.437], [-8.064, 4.67, -14.383], [-6.642, 1.55, -12.08], [-4.346, 0.105, -12.016], [-2.205, 1.705, -11.985], [-0.018, 6.042, -11.982], [-4.375, 4.606, -9.908], [-6.561, 3.054, -9.869], [-8.722, 4.617, -9.762], [-2.164, 3.107, -9.757], [-4.383, 6.151, -7.678], [-6.534, 1.555, -7.655], [-8.724, 0.033, -7.617], [-2.2, 1.523, -7.624], [-2.185, 3.09, -5.463], [-6.555, 3.09, -5.463], [-4.37, 4.635, -5.463], [0.0, 4.635, -5.463], [0.0, 0.0, -3.278], [-4.37, 0.0, -3.278], [-2.185, 1.545, -3.278], [-6.555, 1.545, -3.278], [-6.555, 3.09, -1.092], [-2.185, 3.09, -1.092], [0.0, 4.635, -1.092], [-4.37, 4.635, -1.092], [-4.37, 0.0, 1.092], [0.0, 0.0, 1.092], [-6.555, 1.545, 1.092], [-2.185, 1.545, 1.092], [-2.185, 3.09, 3.278], [-6.555, 3.09, 3.278], [-4.37, 4.635, 3.278], [0.0, 4.635, 3.278], [0.0, 0.0, 5.463], [-4.37, 0.0, 5.463], [-2.185, 1.545, 5.463], [-6.555, 1.545, 5.463], [-2.242, 3.097, 7.624], [-6.497, 3.03, 7.63], [-0.017, 4.593, 7.671], [-4.366, 4.69, 7.687], [-0.175, 0.387, 9.551], [-6.407, 1.437, 9.868], [-4.048, 0.027, 9.895], [-2.192, 1.963, 10.021], [-6.949, 4.45, 10.624], [-4.128, 4.511, 12.011], [-0.308, 6.11, 12.394], [-1.505, 3.004, 13.223], [-6.06, 1.45, 13.273], [-7.364, 4.382, 13.645], [-2.79, 6.09, 13.681], [-4.868, 4.528, 15.433], [-3.553, 1.503, 15.439], [-7.929, 3.019, 15.533], [-0.363, 6.134, 15.659], [-7.315, 4.427, 17.519], [-6.003, 1.44, 17.456], [-2.987, 0.054, 17.456], [-1.701, 3.075, 17.453], [-3.536, 1.414, 19.456], [-7.915, 3.036, 19.463], [-4.805, 4.529, 19.453], [-0.456, 6.13, 19.457], [-7.328, 4.455, 21.413], [-6.03, 1.427, 21.442], [-2.948, 0.015, 21.404], [-1.662, 3.058, 21.426], [-3.501, 1.341, 23.415], [-7.883, 3.136, 23.438], [-4.802, 4.526, 23.4], [-0.429, 6.158, 23.4]]}, "structure_relaxed_in_r2scan": {"lattice_angstrom": [[0.0, 6.18, 0.0], [-8.74, 0.0, 0.0], [-4.356, -3.032, 42.162]], "species": ["Si", "Si", "La", "La", "Sb", "La", "La", "Sb", "Sb", "Al", "Sb", "Al", "Sb", "Al", "Sb", "Al", "Al", "Sb", "Al", "Sb", "Al", "Al", "Sb", "Sb", "Al", "Al", "Sb", "Sb", "Al", "Al", "Sb", "Sb", "Al", "Al", "Sb", "Sb", "Al", "Al", "Sb", "Sb", "Al", "Al", "Sb", "Sb", "Al", "Al", "Sb", "Sb", "Al", "Sb", "Al", "Sb", "La", "Sb", "Sb", "La", "La", "Si", "Al", "La", "Si", "Si", "La", "Si", "La", "Si", "La", "Si", "Si", "La", "La", "Si", "La", "Si", "La", "Si", "Si", "La", "La"], "cartesian_positions_angstrom": [[-7.236, 2.848, -16.902], [-2.861, 1.595, -16.938], [-6.111, 6.074, -16.737], [-1.622, 4.483, -16.709], [-3.659, 5.832, -14.617], [-0.518, 1.546, -14.683], [-4.952, 2.868, -14.493], [-8.036, 4.696, -14.373], [-6.636, 1.537, -12.071], [-4.36, 0.086, -11.995], [-2.227, 1.696, -11.988], [-0.02, 6.059, -12.003], [-4.369, 4.605, -9.869], [-6.553, 3.054, -9.881], [-8.724, 4.616, -9.786], [-2.162, 3.098, -9.763], [-4.382, 6.162, -7.674], [-6.542, 1.557, -7.651], [-8.722, 0.021, -7.637], [-2.193, 1.523, -7.616], [-2.185, 3.09, -5.463], [-6.555, 3.09, -5.463], [-4.37, 4.635, -5.463], [0.0, 4.635, -5.463], [0.0, 0.0, -3.278], [-4.37, 0.0, -3.278], [-2.185, 1.545, -3.278], [-6.555, 1.545, -3.278], [-6.555, 3.09, -1.092], [-2.185, 3.09, -1.092], [0.0, 4.635, -1.092], [-4.37, 4.635, -1.092], [-4.37, 0.0, 1.092], [0.0, 0.0, 1.092], [-6.555, 1.545, 1.092], [-2.185, 1.545, 1.092], [-2.185, 3.09, 3.278], [-6.555, 3.09, 3.278], [-4.37, 4.635, 3.278], [0.0, 4.635, 3.278], [0.0, 0.0, 5.463], [-4.37, 0.0, 5.463], [-2.185, 1.545, 5.463], [-6.555, 1.545, 5.463], [-2.23, 3.087, 7.64], [-6.52, 3.027, 7.651], [-0.019, 4.612, 7.655], [-4.367, 4.683, 7.686], [-0.169, 0.348, 9.595], [-6.415, 1.43, 9.853], [-4.047, 0.016, 9.913], [-2.184, 1.94, 10.02], [-6.951, 4.447, 10.697], [-4.128, 4.526, 12.043], [-0.277, 6.189, 12.484], [-1.487, 3.043, 13.265], [-5.987, 1.465, 13.226], [-7.352, 4.432, 13.711], [-2.787, 6.174, 13.625], [-4.828, 4.52, 15.448], [-3.514, 1.517, 15.439], [-7.909, 3.018, 15.556], [-0.363, 6.185, 15.715], [-7.301, 4.435, 17.542], [-6.0, 1.398, 17.448], [-2.995, 0.032, 17.487], [-1.703, 3.095, 17.432], [-3.534, 1.427, 19.462], [-7.911, 2.991, 19.46], [-4.808, 4.485, 19.441], [-0.465, 6.138, 19.46], [-7.342, 4.441, 21.394], [-6.054, 1.368, 21.457], [-2.964, -0.007, 21.402], [-1.672, 3.076, 21.44], [-3.51, 1.386, 23.396], [-7.879, 3.112, 23.419], [-4.798, 4.473, 23.384], [-0.422, 6.204, 23.367]]}}, {"contact_face": "(001)", "contact_strains_percent": [2.9, 2.7], "area_angstrom2": 108.0, "formula": "Al51La39Sb52Si33", "electron_barrier_eV": 0.69, "hole_barrier_eV": 0.88, "interface_energy_J_per_m2": 0.05, "k_mesh": [4, 2, 1], "largest_force_eV_per_angstrom": 0.065, "relaxation_settled": true, "thickest_mixed_layer_angstrom": 2.8, "contact_atoms": 72, "contact_atoms_over_3.6_angstrom_from_the_semiconductors": 47, "structure_from_the_learned_potential": {"lattice_angstrom": [[8.74, 0.0, 0.0], [0.0, 12.361, 0.0], [-3.678, -4.584, 45.714]], "species": ["La", "Si", "La", "Si", "Si", "La", "Si", "Si", "Si", "La", "La", "La", "Si", "Sb", "La", "La", "La", "Sb", "Al", "Sb", "Al", "Sb", "Al", "La", "Al", "Sb", "Al", "Sb", "Al", "Sb", "Sb", "Al", "Sb", "Sb", "Sb", "Al", "Sb", "Al", "Al", "Al", "Al", "Al", "Al", "Al", "Sb", "Sb", "Sb", "Sb", "Al", "Al", "Al", "Al", "Sb", "Sb", "Sb", "Sb", "Al", "Al", "Al", "Al", "Sb", "Sb", "Sb", "Sb", "Al", "Al", "Al", "Al", "Sb", "Sb", "Sb", "Sb", "Al", "Al", "Al", "Al", "Sb", "Sb", "Sb", "Sb", "Al", "Al", "Al", "Al", "Sb", "Sb", "Sb", "Sb", "Sb", "Al", "Sb", "Al", "Sb", "Al", "Al", "Sb", "Al", "Al", "Sb", "Al", "Sb", "Sb", "Al", "Sb", "Al", "Sb", "Al", "Sb", "Sb", "Al", "Al", "Sb", "La", "Al", "Sb", "Sb", "Al", "Al", "La", "Al", "Sb", "La", "La", "La", "Sb", "Si", "Si", "La", "La", "La", "Si", "Si", "Si", "La", "La", "La", "Si", "Si", "Si", "La", "La", "La", "Si", "Si", "Si", "Si", "Si", "Si", "La", "La", "La", "La", "La", "La", "Si", "Si", "Si", "Si", "Si", "Si", "La", "La", "La", "La", "La", "La", "Si", "Si", "Si", "Si", "Si", "Si", "La", "La", "La"], "cartesian_positions_angstrom": [[2.002, 0.179, -16.509], [8.389, 10.498, -16.335], [2.041, 4.335, -16.432], [8.284, 2.211, -16.346], [8.387, 6.374, -16.292], [2.16, 8.453, -16.174], [7.936, 8.448, -15.078], [7.808, 0.141, -15.052], [7.77, 4.372, -15.017], [5.319, 2.261, -14.803], [5.384, 6.418, -14.682], [5.496, 10.396, -14.461], [3.206, 4.279, -13.762], [3.213, 0.101, -13.671], [0.846, 2.353, -13.438], [0.812, 6.287, -13.144], [0.666, 10.544, -13.118], [3.229, 8.382, -12.734], [6.824, 4.562, -12.587], [7.079, 8.272, -12.423], [4.293, 5.61, -12.002], [6.761, 1.852, -11.899], [0.397, 0.716, -10.992], [3.83, 1.378, -10.82], [2.522, 9.239, -10.062], [8.479, 5.06, -10.049], [6.69, 9.207, -9.891], [4.615, 10.839, -9.875], [1.439, 3.054, -9.829], [0.2, 10.695, -9.749], [3.966, 4.523, -9.65], [6.44, 3.345, -9.664], [2.178, 7.79, -7.758], [6.515, 7.719, -7.666], [6.597, 1.558, -7.658], [4.447, 12.295, -7.641], [2.214, 1.537, -7.66], [8.727, 6.254, -7.626], [0.06, 12.349, -7.619], [4.297, 6.2, -7.592], [2.185, 3.09, -5.463], [2.185, 9.27, -5.463], [6.555, 3.09, -5.463], [6.555, 9.27, -5.463], [0.0, 10.816, -5.463], [0.0, 4.635, -5.463], [4.37, 10.816, -5.463], [4.37, 4.635, -5.463], [4.37, 6.18, -3.278], [4.37, 0.0, -3.278], [0.0, 6.18, -3.278], [0.0, 0.0, -3.278], [2.185, 1.545, -3.278], [2.185, 7.725, -3.278], [6.555, 1.545, -3.278], [6.555, 7.725, -3.278], [6.555, 9.27, -1.092], [6.555, 3.09, -1.092], [2.185, 9.27, -1.092], [2.185, 3.09, -1.092], [4.37, 4.635, -1.092], [4.37, 10.816, -1.092], [0.0, 4.635, -1.092], [0.0, 10.816, -1.092], [0.0, 0.0, 1.092], [0.0, 6.18, 1.092], [4.37, 0.0, 1.092], [4.37, 6.18, 1.092], [6.555, 7.725, 1.092], [6.555, 1.545, 1.092], [2.185, 7.725, 1.092], [2.185, 1.545, 1.092], [2.185, 3.09, 3.278], [2.185, 9.27, 3.278], [6.555, 3.09, 3.278], [6.555, 9.27, 3.278], [0.0, 10.816, 3.278], [0.0, 4.635, 3.278], [4.37, 10.816, 3.278], [4.37, 4.635, 3.278], [4.37, 6.18, 5.463], [4.37, 0.0, 5.463], [0.0, 6.18, 5.463], [0.0, 0.0, 5.463], [2.185, 1.545, 5.463], [2.185, 7.725, 5.463], [6.555, 1.545, 5.463], [6.555, 7.725, 5.463], [4.381, 4.577, 7.599], [2.168, 3.086, 7.618], [8.734, 10.775, 7.631], [6.515, 9.292, 7.616], [0.011, 4.664, 7.653], [6.591, 3.08, 7.654], [2.189, 9.257, 7.668], [4.347, 10.849, 7.706], [4.345, 6.132, 9.742], [8.714, 6.261, 9.789], [2.136, 1.534, 9.795], [0.014, 12.274, 9.817], [6.48, 7.738, 9.796], [6.594, 1.492, 9.845], [4.345, 0.042, 9.908], [2.222, 7.759, 9.938], [6.37, 9.463, 11.84], [4.396, 4.464, 11.866], [2.04, 3.189, 11.872], [0.093, 10.617, 11.948], [8.664, 4.785, 11.993], [6.766, 2.852, 12.124], [2.717, 9.179, 12.289], [4.425, 11.217, 12.339], [0.238, 7.707, 13.335], [3.449, 6.504, 13.416], [1.57, 1.464, 13.801], [5.818, 7.995, 14.096], [8.298, 11.474, 14.412], [7.634, 1.703, 14.422], [6.308, 4.918, 14.502], [5.621, 10.509, 15.1], [5.17, 1.911, 15.402], [2.826, 3.94, 15.868], [2.887, 12.034, 15.948], [3.036, 8.049, 15.949], [0.335, 5.928, 16.115], [0.53, 9.953, 16.118], [0.608, 1.898, 16.305], [7.178, 12.16, 17.219], [7.104, 8.05, 17.331], [7.179, 3.697, 17.584], [4.736, 5.841, 17.601], [4.723, 10.068, 17.632], [4.579, 1.811, 17.913], [1.651, 10.022, 18.974], [1.646, 1.79, 19.053], [1.68, 5.93, 19.06], [4.18, 7.93, 18.929], [4.112, 12.04, 18.991], [4.1, 3.918, 19.014], [6.024, 5.931, 20.538], [6.034, 10.033, 20.507], [6.027, 1.783, 20.587], [8.498, 7.98, 20.534], [8.499, 12.084, 20.57], [8.487, 3.854, 20.576], [0.294, 5.924, 21.926], [0.297, 10.021, 21.898], [0.289, 1.783, 21.944], [2.827, 7.973, 21.916], [2.813, 12.09, 21.94], [2.804, 3.85, 21.967], [7.169, 7.976, 23.486], [7.169, 12.085, 23.496], [7.176, 3.861, 23.519], [4.674, 5.905, 23.518], [4.674, 10.026, 23.497], [4.672, 1.796, 23.534], [4.125, 7.966, 24.852], [4.125, 12.092, 24.862], [4.127, 3.856, 24.892], [1.629, 5.903, 24.892], [1.634, 10.03, 24.855], [1.632, 1.804, 24.899], [5.998, 5.893, 26.438], [5.99, 10.043, 26.415], [5.993, 1.799, 26.462], [8.515, 7.967, 26.41], [8.522, 12.101, 26.431], [8.486, 3.851, 26.516], [0.305, 5.877, 27.847], [0.301, 10.026, 27.775], [0.299, 1.808, 27.838], [2.763, 7.936, 27.843], [2.782, 12.101, 27.832], [2.77, 3.858, 27.905]]}, "structure_relaxed_in_r2scan": {"lattice_angstrom": [[8.74, 0.0, 0.0], [0.0, 12.361, 0.0], [-3.668, -4.515, 45.839]], "species": ["La", "Si", "La", "Si", "Si", "La", "Si", "Si", "Si", "La", "La", "La", "Si", "Sb", "La", "La", "La", "Sb", "Al", "Sb", "Al", "Sb", "Al", "La", "Al", "Sb", "Al", "Sb", "Al", "Sb", "Sb", "Al", "Sb", "Sb", "Sb", "Al", "Sb", "Al", "Al", "Al", "Al", "Al", "Al", "Al", "Sb", "Sb", "Sb", "Sb", "Al", "Al", "Al", "Al", "Sb", "Sb", "Sb", "Sb", "Al", "Al", "Al", "Al", "Sb", "Sb", "Sb", "Sb", "Al", "Al", "Al", "Al", "Sb", "Sb", "Sb", "Sb", "Al", "Al", "Al", "Al", "Sb", "Sb", "Sb", "Sb", "Al", "Al", "Al", "Al", "Sb", "Sb", "Sb", "Sb", "Sb", "Al", "Sb", "Al", "Sb", "Al", "Al", "Sb", "Al", "Al", "Sb", "Al", "Sb", "Sb", "Al", "Sb", "Al", "Sb", "Al", "Sb", "Sb", "Al", "Al", "Sb", "La", "Al", "Sb", "Sb", "Al", "Al", "La", "Al", "Sb", "La", "La", "La", "Sb", "Si", "Si", "La", "La", "La", "Si", "Si", "Si", "La", "La", "La", "Si", "Si", "Si", "La", "La", "La", "Si", "Si", "Si", "Si", "Si", "Si", "La", "La", "La", "La", "La", "La", "Si", "Si", "Si", "Si", "Si", "Si", "La", "La", "La", "La", "La", "La", "Si", "Si", "Si", "Si", "Si", "Si", "La", "La", "La"], "cartesian_positions_angstrom": [[1.998, 0.096, -16.565], [8.387, 10.424, -16.371], [2.074, 4.241, -16.387], [8.31, 2.148, -16.455], [8.424, 6.276, -16.304], [2.188, 8.384, -16.152], [8.009, 8.373, -15.143], [7.849, 0.081, -15.1], [7.837, 4.278, -15.021], [5.419, 2.172, -14.867], [5.481, 6.358, -14.722], [5.563, 10.332, -14.553], [3.26, 4.154, -13.68], [3.277, 0.025, -13.788], [0.892, 2.212, -13.525], [0.817, 6.202, -13.112], [0.68, 10.544, -13.11], [3.208, 8.325, -12.734], [6.749, 4.465, -12.644], [7.092, 8.305, -12.444], [4.276, 5.667, -12.042], [6.832, 1.786, -11.865], [0.503, 0.75, -10.978], [3.817, 1.456, -11.03], [2.468, 9.256, -10.074], [8.457, 5.059, -10.0], [6.608, 9.249, -9.961], [4.527, 10.906, -9.926], [1.524, 3.145, -9.852], [0.127, 10.726, -9.754], [4.013, 4.556, -9.674], [6.465, 3.304, -9.661], [2.181, 7.8, -7.756], [6.511, 7.764, -7.685], [6.568, 1.547, -7.626], [4.396, 12.304, -7.658], [2.186, 1.566, -7.66], [8.716, 6.275, -7.626], [0.042, 12.357, -7.614], [4.316, 6.22, -7.595], [2.185, 3.09, -5.463], [2.185, 9.27, -5.463], [6.555, 3.09, -5.463], [6.555, 9.27, -5.463], [0.0, 10.816, -5.463], [0.0, 4.635, -5.463], [4.37, 10.816, -5.463], [4.37, 4.635, -5.463], [4.37, 6.18, -3.278], [4.37, 0.0, -3.278], [0.0, 6.18, -3.278], [0.0, 0.0, -3.278], [2.185, 1.545, -3.278], [2.185, 7.725, -3.278], [6.555, 1.545, -3.278], [6.555, 7.725, -3.278], [6.555, 9.27, -1.092], [6.555, 3.09, -1.092], [2.185, 9.27, -1.092], [2.185, 3.09, -1.092], [4.37, 4.635, -1.092], [4.37, 10.816, -1.092], [0.0, 4.635, -1.092], [0.0, 10.816, -1.092], [0.0, 0.0, 1.092], [0.0, 6.18, 1.092], [4.37, 0.0, 1.092], [4.37, 6.18, 1.092], [6.555, 7.725, 1.092], [6.555, 1.545, 1.092], [2.185, 7.725, 1.092], [2.185, 1.545, 1.092], [2.185, 3.09, 3.278], [2.185, 9.27, 3.278], [6.555, 3.09, 3.278], [6.555, 9.27, 3.278], [0.0, 10.816, 3.278], [0.0, 4.635, 3.278], [4.37, 10.816, 3.278], [4.37, 4.635, 3.278], [4.37, 6.18, 5.463], [4.37, 0.0, 5.463], [0.0, 6.18, 5.463], [0.0, 0.0, 5.463], [2.185, 1.545, 5.463], [2.185, 7.725, 5.463], [6.555, 1.545, 5.463], [6.555, 7.725, 5.463], [4.369, 4.574, 7.584], [2.155, 3.086, 7.628], [8.743, 10.808, 7.64], [6.524, 9.316, 7.606], [-0.004, 4.662, 7.647], [6.583, 3.076, 7.665], [2.208, 9.299, 7.628], [4.361, 10.884, 7.695], [4.349, 6.15, 9.703], [8.718, 6.278, 9.78], [2.137, 1.578, 9.826], [0.015, 12.305, 9.851], [6.476, 7.745, 9.743], [6.591, 1.515, 9.866], [4.336, 0.055, 9.933], [2.224, 7.77, 9.811], [6.362, 9.42, 11.814], [4.456, 4.538, 11.842], [2.072, 3.299, 11.891], [0.07, 10.596, 11.951], [8.7, 4.909, 12.044], [6.844, 2.91, 12.122], [2.638, 9.145, 12.142], [4.384, 11.147, 12.294], [0.258, 7.785, 13.621], [3.439, 6.556, 13.356], [1.535, 1.476, 13.72], [5.782, 7.986, 14.076], [8.194, 11.384, 14.447], [7.673, 1.685, 14.446], [6.336, 4.918, 14.539], [5.617, 10.421, 15.212], [5.18, 1.878, 15.342], [2.814, 3.903, 15.875], [2.863, 11.992, 15.877], [3.051, 7.97, 16.007], [0.321, 5.872, 16.181], [0.526, 9.893, 16.114], [0.632, 1.838, 16.32], [7.146, 12.149, 17.248], [7.05, 7.994, 17.413], [7.125, 3.708, 17.612], [4.714, 5.815, 17.617], [4.683, 10.022, 17.65], [4.567, 1.786, 17.883], [1.636, 10.006, 18.95], [1.646, 1.771, 19.04], [1.681, 5.9, 19.068], [4.157, 7.936, 18.979], [4.088, 12.033, 18.976], [4.098, 3.868, 19.033], [6.044, 5.913, 20.571], [6.055, 10.025, 20.523], [6.044, 1.747, 20.584], [8.523, 7.966, 20.549], [8.516, 12.056, 20.556], [8.499, 3.835, 20.589], [0.337, 5.91, 22.019], [0.322, 10.017, 21.957], [0.333, 1.773, 22.014], [2.85, 7.962, 21.942], [2.845, 12.088, 21.937], [2.829, 3.829, 21.987], [7.185, 7.951, 23.542], [7.184, 12.073, 23.541], [7.204, 3.842, 23.584], [4.699, 5.898, 23.552], [4.704, 10.015, 23.507], [4.702, 1.786, 23.558], [4.132, 7.963, 24.944], [4.118, 12.094, 24.947], [4.129, 3.842, 24.99], [1.645, 5.891, 24.961], [1.643, 10.027, 24.885], [1.638, 1.794, 24.96], [5.998, 5.872, 26.535], [5.988, 10.061, 26.488], [5.982, 1.79, 26.574], [8.507, 7.98, 26.435], [8.505, 12.107, 26.481], [8.471, 3.828, 26.578], [0.324, 5.854, 27.959], [0.31, 10.028, 27.855], [0.302, 1.788, 27.964], [2.767, 7.926, 27.911], [2.773, 12.099, 27.936], [2.774, 3.832, 28.013]]}}], "notes_on_the_results": {"notes": ["in cell 1 the two interfaces together are rich in the semiconductor's anions, as the search could choose among a face's endings and add atoms; a real contact with fewer to draw on could have another barrier", "in all of its cells the two crystals have mixed, so the interface isn't abrupt: the barrier there is that of the mixed layer found, and not of the contact's own crystal and face, and the interface energy includes the heat of that reaction, as far as this thin cell and short search let it go", "the search could add or remove atoms at the chemical potentials given, as if from a reservoir, and the interface energy includes what that gained; had the two crystals been their only source, with pure elements left over, the same cells would give 0.36 J/m², or less if those elements reacted in turn"]}, "run_times": ["structure search with the learned potential PET-MAD, 3 runs (79 to 175 atoms): 418 to 828 s each on 16 vCPUs (AMD EPYC).", "r²SCAN relaxation in our DFT code, 2 runs (79 to 175 atoms): 92 to 368 s each on 16 vCPUs (Intel Xeon).", "r²SCAN single point in our DFT code (79 atoms): 400 s on 16 vCPUs (Intel Xeon).", "r²SCAN single point in our DFT code (175 atoms): 148 s on 60 vCPUs (Intel Xeon)."]}